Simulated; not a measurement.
{"formula": "In2O3", "space_group": "Pbcn", "property": "barrier to an ion's migration", "of": {"ion": "O", "charge": -2, "mechanism": "vacancy", "path": "the easiest"}, "method": {"name": "r²SCAN in a supercell, on paths from nudged elastic bands in the learned potential PET-MAD", "program": "The DFT code, with UPET 0.3.1 and ASE 3.30 for the paths", "known_error": "For doubly charged ions in crystals without moments we have compared only four barriers with measurements, which plain r²SCAN missed by 0.1 to 0.3 eV, three of them too low."}, "notes": ["The barrier is the least energy, above the lowest form of one isolated vacancy, at which the hops that were found join into an endless path. The energy to make the vacancy, its binding to other defects, and zero-point motion are left out.", "The supercell has 80 atoms and repeats every 11.0 Å, with the crystal's lattice held. The vacancy is made by removing O²⁻, against a uniform background charge, so no polaron goes with it.", "The potential's own figures, the neighbours at the saddle and the size corrections come from structures that the learned potential PET-MAD relaxed and DFT didn't. The potential was trained on r²SCAN, and has no notion of charge.", "Each energy has its own size correction, for the strain between the defect and its periodic copies, which the potential finds in a cell of 320 atoms. By a sum over point charges, the charge's interaction with its copies makes the barrier too high by about 0.5 eV divided by the static permittivity, which wasn't calculated.", "An element's sites are numbered in the order in which the structure lists them.", "The search follows a limited number of forms and hops, and can miss a lower path.", "Fixed settings of the search for hops, unless a run says otherwise: BFGS relaxes the defect's forms to 0.015 eV/Å or for 150 steps, whichever comes first. Each hop is first relaxed halfway along, in up to 5 of the roomiest ways past the atoms in between. Only hops that may bear on a barrier, and a few more, get a band, by one of those ways. Another way gets one only if its middle lies below that band's top, so a lower way can be missed. A band starts with 5 to 9 images between its ends, and has springs of 1 eV/Å² and the improved tangent. FIRE moves it to 0.3 eV/Å or for 25 steps, and then, with its top image climbing and looser limits for the others, to 0.04 eV/Å or for 80 steps. A band that passes a resting place is split there. A top image that hasn't settled is then moved on its own, by BFGS. A hop is given up if its ends relax to other places, if over 0.12 eV/Å is left on its top image, or if an atom jumps over 2.2 Å between images. In a larger cell BFGS relaxes each form and saddle to 0.01 eV/Å or for 110 steps, with a saddle kept from moving along its unstable mode, or along its band if none is found. It counts as lost there if its fastest atom's distance to one of its 4 nearest neighbours changes by over 0.3 Å. Any band still running 120 minutes into the search is stopped, and so is any relaxation at 180 minutes.", "Fixed settings of the denser bands in PET-MAD: up to 12 hops that still have no saddle, and may decide the easiest path or the barrier that was asked for, get such bands from two starts, and keep the lower. Those have 7 to 35 images between their ends, whatever number the run has set, and springs of 5 eV/Å². FIRE moves them whole for up to 250 steps, and only then do their top images climb, by BFGS. They are given up 220 minutes into the search, and in this potential the search's other two limits on time are 180 minutes longer than usual.", "Fixed settings of DFT's correction of a hop: it takes up to 10 quasi-Newton steps, which start from the potential's force constants and move no atom over 0.2 Å. They end once the next is predicted to change the energy by under 0.02 eV, or 0.06 after the last that is allowed, and that change is added. A saddle whose first forces reach 0.15 eV/Å (rms) is also tested by a step off it, if any step is left.", "The remaining notes are on the crystal's structure and ground state.", "The gap of an oxide of Zn, Cd, In or tetravalent Sn in r²SCAN is often half the real one."], "caution": "The crystal's structure or ground state is in some doubt; see the notes after the results.", "values": {"barrier_eV": 0.83, "path_crosses_the_crystal": "in the ac plane", "hops_calculated_in_DFT": [{"between": "O1 and O2", "length_Å": 2.93, "saddle_above_the_lowest_form_eV": 0.7}, {"between": "O1 and O2", "length_Å": 3.01, "saddle_above_the_lowest_form_eV": 0.83}, {"between": "O1 and O2", "length_Å": 2.8, "saddle_above_the_lowest_form_eV": 0.93}, {"between": "O2 and O2", "length_Å": 3.06, "direction": "along ⟨012⟩", "saddle_above_the_lowest_form_eV": 0.97}], "energy_above_the_lowest_form_eV": {"O1": 0.0, "O2": 0.5}, "neighbours_of_the_moving_ion": {"at_the_limiting_saddle": "3 In at 2.10 to 2.27 Å and 5 O at 2.72 to 3.09 Å", "nearest_other_atom_there": "In at 2.73 Å", "nearest_In_there_had_they_not_moved": "1.99 to 2.38 Å", "nearest_In_when_it_is_on_its_lattice_site": "4 at 2.15 to 2.30 Å"}, "size_correction_in_the_barrier_eV": 0.07, "by_the_learned_potential_alone": {"barrier_eV": 0.9, "energies_along_the_limiting_hop_without_size_correction_eV": [0.0, 0.25, 0.64, 0.82, 0.63, 0.61, 0.46], "limiting_hop_bows_by_Å": 0.4}}, "structure": {"cell": {"a": 7.974, "b": 5.516, "c": 5.611}, "sites": [["In", "8d", 0.1146, 0.2475, 0.0288], ["O", "4c", 0, 0.9573, 0.25], ["O", "8d", 0.1508, 0.3903, 0.3955]], "relaxed_in": "r²SCAN", "starting_structure": "a calculated one from the Materials Project"}, "ground_state": {"method": "r²SCAN", "program": "dft", "energy_above_hull_meV_per_atom": 39, "magnetic_order": "none"}, "notes_on_the_results": {"notes": ["As the potential relaxes it, without DFT, the vacancy is lowest at O1. It is 0.48 eV higher at O2.", "For the lowest vacancy, the limiting saddle and 1 of the other saddles, DFT's energy is that of a structure which the potential relaxed and DFT didn't, since DFT's forces on it were already small.", "On the potential's vacancy and saddle, r²SCAN found forces of 0.06 eV/Å (rms), for which the change from relaxing, under 0.02 eV, was only estimated.", "Of 11 candidate hops, the potential has a finished band for 9. With no correction for the cell's size, it has the limiting hop's top at 0.82 eV. The lowest hops that this calculation left to the potential are one from O2 to O2, of 2.91 Å along ⟨101⟩, with its top at 1.28 eV; one from O1 to O1, of 2.84 Å in the bc plane, at 1.74 eV; one from O2 to O2, of 3.18 Å in the ab plane, at 1.88 eV. Those with no finished band include one from O1 to O2, of 3.52 Å along ⟨212⟩, whose roughly relaxed middle lies at 2.63 eV.", "Joining hops into one network in all three directions takes 0.93 eV, by a calculation that rests partly on structures which only the potential relaxed.", "In the supercell the potential has 0.82 eV for the saddle that limits its own easiest path, and on the same structures, with no atom moved, a second potential, PET-OMat, has 0.69 eV.", "The remaining notes are on the crystal's structure and ground state.", "The crystal lies 39 meV per atom above another structure of this formula, a measured one (COD 2310009) in space group Ia-3."]}, "run_times": {"this_property": ["The learned potential PET-MAD, relaxations and nudged elastic bands for a vacancy's hops, then single points of the smaller cell in PET-OMat (79 atoms, at least 9 paths, minima and saddles relaxed again with 319 atoms): 4.6 min on 16 vCPUs (Intel Xeon).", "The learned potential PET-MAD, finite-difference Hessian to precondition DFT's steps, 6 runs (79 atoms): 98 s to 1.7 min each on 4 vCPUs (AMD EPYC), summing to 10 min.", "r²SCAN single point, 9 runs (79 atoms, 1 k-point, charged cell): 17 to 23 s each on 4 vCPUs (AMD EPYC), summing to 3.1 min.", "Together these used 2.1 vCPU-hours."]}}